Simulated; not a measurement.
{"formula": "HfZr2C3", "space_group": "P-3m1", "property": "electron–phonon coupling and superconductivity", "method": {"name": "Harmonic phonons and their coupling to the electrons by linear response in r²SCAN, without spin–orbit coupling, and then the isotropic Eliashberg equations, with an assumed μ* of 0.13, the conventional value (arXiv:cond-mat/9604124), which we take at the phonons' root mean square energy", "program": "dft", "known_error": "In our tests on 39 superconductors it gave 0.3 to 5.5 times the measured transition temperature, and typically 1.3 times, on 20 its λ was typically 1.5 times the value inferred from experiment, and a few metals that hardly superconduct, or don't, got transitions of up to 12 K."}, "notes": ["The mesh of phonons stands for a supercell 14 Å wide. The electrons' smearing of 0.4 eV, with which the phonons were calculated, can hide a weak charge-density wave. For the sums over the Fermi surface, the phonons and their coupling were interpolated onto a much denser mesh.", "A transition temperature of zero means that none was found down to 0.1 K."], "structure": {"cell": {"a": 3.315, "c": 8.122}, "sites": [["Hf", "1a", 0, 0, 0], ["Zr", "2d", "1/3", "2/3", 0.3321], ["C", "1b", 0, 0, 0.5], ["C", "2d", "1/3", "2/3", 0.8365]], "relaxed_in": "r²SCAN", "starting_structure": "a calculated one from the Open Quantum Materials Database"}, "values": {"electron_phonon_coupling_lambda": 0.19, "lambda_by_the_element_that_moves": {"Hf": 0.03, "Zr": 0.04, "C": 0.12}, "three_lowest_branches_share_of_lambda_percent": 16, "most_strongly_coupled_share_of_the_zone_that_gives_half_of_lambda_percent": 25, "superconducting_temperature_K": 0.0, "superconducting_temperature_at_other_mu_star_K": {"0.10": 0, "0.16": 0}, "superconducting_temperature_anisotropic_K": 0.0, "sommerfeld_coefficient_with_phonon_enhancement_mJ_per_K2_per_mol_of_formula_units": 2.1, "states_of_both_spins_at_fermi_level_per_eV_per_atom": 0.13, "plasma_energy_eV": 3.4, "root_mean_square_fermi_speed_1e6_m_per_s": 0.67, "coupling_weighted_logarithmic_mean_phonon_energy_meV": 40, "coupling_weighted_root_mean_square_phonon_energy_meV": 50, "lambda_times_mean_square_phonon_energy_meV2": 490, "phonon_energy_below_which_half_of_lambda_lies_meV": 55, "highest_phonon_energy_meV": 85}, "ground_state": {"method": "r²SCAN", "program": "dft", "energy_above_hull_meV_per_atom": 3, "magnetic_order": "none"}, "notes_on_the_results": {"notes": ["With an eighth of the points on the mesh for the Fermi surface, λ comes out 8% higher. That is usually mostly the coarser mesh's own error, and no error bar. The full mesh's density of states is within 3% of the converged one. The phonons' own mesh wasn't refined. At q = (0, 0, 0.5) and q = (0.5, 0, 0.5) in the reciprocal axes of the cell that is given, where a distortion would double the primitive cell, the phonons are merely interpolated, so an instability there could be missed."]}, "run_times": {"this_property": ["r²SCAN single point, 2 runs (6 atoms): 4 s (144 k-points) and 7 s (1,125 k-points) on 4 vCPUs.", "r²SCAN relaxation (6 atoms, 605 k-points, 4 steps): 16 s on 4 vCPUs (Intel Xeon Platinum 8175M).", "r²SCAN DFPT electron–phonon coupling with its ground state, Boltzmann resistivity and Eliashberg equations (6 atoms, 288 k-points, 36-point q-mesh, 7,776-point fine k- and q-mesh): 14 min on 60 vCPUs (AMD EPYC).", "Together these used 14 vCPU-hours."]}}